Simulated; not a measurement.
{"formula": "La9Sb5O5", "space_group": "P4/n", "property": "Mössbauer parameters", "of": {"nucleus": "121Sb"}, "method": {"name": "r²SCAN+rVV10", "program": "dft", "known_error": "In our tests its isomer shifts missed 16 measured ones by 0.5 mm/s on average, and its quadrupole couplings missed 83 measured ones of various elements, three of them Sb's, by 10% in the median."}, "notes": ["The parameters are for atoms at rest. Velocities are for the γ ray of 37.13 keV. The coupling is eQVzz, for the ground level's tabulated quadrupole moment Q of −543 mb (Stone, IAEA, INDC(NDS)-0833, 2021). A site's number counts its element's sites in the structure's order.", "The isomer shift is against InSb, from the density at the nucleus by a straight line that is fitted to the measured shifts of 16 sites. In our tests that line put InSb itself at +0.47 mm/s, and not at zero. How well it ranks similar crystals hasn't been tested.", "Spin–orbit coupling is left out, which can move the gradients at and beside Sb. In our tests it moved some heavy elements' by next to nothing, and Bi's in Bi₂Se₃ by over half."], "values": {"sites": {"Sb1": {"isomer_shift_mm_per_s": 1.25, "quadrupole_coupling_mm_per_s": -0.67, "Vzz_1e21_V_per_m2": 1.54, "asymmetry": 0, "Vzz_axis": "along c (along its bonds to La and O)"}, "Sb2": {"isomer_shift_mm_per_s": 1.34, "quadrupole_coupling_mm_per_s": -0.94, "Vzz_1e21_V_per_m2": 2.14, "asymmetry": 0.28, "Vzz_axis": "towards a neighbouring La"}}, "mean_isomer_shift_mm_per_s": 1.32}, "structure": {"origin_choice": 2, "cell": {"a": 10.423, "c": 9.357}, "sites": [["La", "2c", 0.25, 0.25, 0.169], ["La", "8g", 0.0225, 0.1695, 0.5019], ["La", "8g", 0.0467, 0.6466, 0.1561], ["Sb", "2c", 0.25, 0.25, 0.8085], ["Sb", "8g", 0.0526, 0.6524, 0.7977], ["O", "2c", 0.25, 0.25, 0.4268], ["O", "8g", 0.026, 0.6287, 0.4094]], "relaxed_in": "r²SCAN+rVV10", "starting_structure": "a measured one from the Crystallography Open Database"}, "ground_state": {"method": "r²SCAN+rVV10", "program": "dft", "energy_above_hull_meV_per_atom": 0, "magnetic_order": "none"}, "notes_on_the_results": {"notes": ["By Löwdin's projections, Sb1's valence shell holds 1.56 s and 3.95 p electrons, of which the p orbital along the axis of Vzz holds 1.33 electrons, and the two across it 1.31 each on average; Sb2's valence shell holds 1.55 s and 3.97 p electrons, of which the p orbital along the axis of Vzz holds 1.31 electrons, and the two across it 1.33 each on average. These counts move charge from anions to cations, so they compare only between sites with like neighbours, and to about 0.03 electron. In our tests an imbalance of under 0.2 electron followed the gradient poorly. In a few test crystals an s electron was worth about −19 mm/s of shift, and a p electron +1."]}, "run_times": {"this_property": ["r²SCAN+rVV10 single point with electric field gradients, 2 runs (38 atoms): 39 s (54 k-points) and 43 s (96 k-points) on 16 vCPUs (AMD EPYC).", "r²SCAN+rVV10 single point (38 atoms, 96 k-points): 81 s on 16 vCPUs (AMD EPYC).", "Together these used 43 vCPU-minutes."]}}